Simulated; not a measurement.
{"formula": "Ba2InNpO6", "space_group": "Fm-3m", "property": "band gap", "method": {"name": "HSE06, without phonons or spin–orbit coupling", "program": "dft", "known_error": "We have no test on such magnets, and in our tests on four magnetic dioxides of actinides HSE06 missed the measured gap by 0.3 eV on average."}, "notes": ["Whether the gap is direct is judged in the zone of the magnetic cell, which is twice as large as the crystal's primitive cell and folds its bands.", "Spin–orbit coupling, which is left out, splits a partly filled f shell, and may change this gap markedly.", "The remaining notes are on the crystal's structure and ground state.", "A partly filled 5f shell has several states in r²SCAN, and a calculation can end in one that is up to 0.1 eV per atom above the lowest, with another gap and another ranking of the magnetic orders.", "The ground state's moments on neptunium are the spins alone, without the orbital moments that spin–orbit coupling brings. The real moments on neptunium, and their order, may be quite different, or they may vanish.", "r²SCAN puts the filled 5f levels of neptunium too high and the empty ones too low, so the real gap may be much wider than r²SCAN's, as it was by 1.5 to 2 eV in our tests of three dioxides.", "r²SCAN can choose the wrong magnetic order, or give one to a crystal that really has none."], "caution": "Some of these results are doubtful; see the notes after them.", "structure": {"cell": {"a": 8.565}, "sites": [["Ba", "8c", 0.25, 0.25, 0.25], ["In", "4a", 0, 0, 0], ["Np", "4b", 0.5, 0.5, 0.5], ["O", "24e", 0.2516, 0, 0]], "relaxed_in": "r²SCAN", "starting_structure": "a calculated one from the Alexandria database"}, "values": {"band_gap_eV": 2.92, "gap_type": "indirect", "least_direct_gap_eV": 3.12, "band_gap_with_spin_orbit_eV": null}, "ground_state": {"method": "r²SCAN", "program": "dft", "energy_above_hull_meV_per_atom": 0, "band_gap_eV": 0.97, "band_gap_with_spin_orbit_eV": 0.78, "magnetic_order": "antiferromagnetic", "kind_of_order_is_decided_in_this_method": false}, "notes_on_the_results": {"notes": ["HSE06's state is the lower of two that were found with the d or f orbitals filled differently, by 46 meV per atom.", "HSE06 with spin–orbit coupling isn't set up here for magnets. The change that the coupling makes in r²SCAN would leave a gap of 2.73 eV, but what it does to this partly filled shell there needn't hold in HSE06.", "The remaining notes are on the crystal's structure and ground state.", "The magnetic order is undecided, since the lowest states are too close to rank with confidence.", "The gap depends on the order: in r²SCAN and on the same k-points, another state, with a net moment of 2.0 μB per formula unit, has a gap that is 0.26 eV narrower.", "In its magnetic order, a distortion strains the crystal by up to 0.4% and shifts atoms by up to 0.01 Å, which is averaged out in the structure that is given."]}, "run_times": {"this_property": ["HSE06 single point with band energies, 2 runs (20 atoms, 25 k-points, bands at 3 k-points, spin-polarised): 6.2 to 26 min each on 16 vCPUs (Intel Xeon).", "PBEsol+U single point, 2 runs (20 atoms, 16 k-points, spin-polarised): 21 to 33 s each on 4 vCPUs (Intel Xeon).", "PBEsol+U search for the lowest filling of the orbitals (20 atoms, 16 k-points, spin-polarised, light settings): 4.7 min on 4 vCPUs (Intel Xeon).", "Together these used 9.0 vCPU-hours."]}}